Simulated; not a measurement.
{"formula": "La4Co3O10", "space_group": "Fmm2", "property": "magnetic ground state among collinear orders", "method": {"name": "r²SCAN+U (U = 2.3 eV on Co)", "program": "dft", "known_error": "On oxides and halides with a U in our tests, it told rightly whether a magnet has a net moment or is an antiferromagnet in 158 of 184, missed measured ordered moments by 0.3 μB on average, and gave an order to 10 of 11 that really have none. Its competing phases and elements may have used any of our builds. Put on one zero, their energies agreed within 0.13 meV per atom in nine of ten, but about one magnetic run in fifty ended in another state."}, "notes": ["The moments are spins alone, and a site's is that within a sphere whose radius is about 0.4 of its atom's shortest bond.", "A label such as Co1 counts that element's sites, in the structure's order.", "The polarisation is averaged over about 0.1 eV.", "With a U, an order of the d orbitals can distort a crystal far more than it really does."], "caution": "Some of these results are doubtful; see the notes after them.", "structure": {"cell": {"a": 5.406, "b": 28.366, "c": 5.425}, "sites": [["La", "8c", 0, 0.066, 0], ["La", "8c", 0, 0.1989, 0.0137], ["Co", "4a", 0, 0, 0.5032], ["Co", "8c", 0, 0.1386, 0.5064], ["O", "8c", 0, 0.0665, 0.5028], ["O", "8c", 0, 0.2176, 0.5023], ["O", "8d", 0.2492, 0, 0.754], ["O", "16e", 0.2478, 0.1394, 0.759]], "relaxed_in": "r²SCAN+U (U = 2.3 eV on Co)", "starting_structure": "a calculated one from the Materials Project"}, "values": {"magnetic_order": "ferromagnetic", "kind_of_order_is_decided_in_this_method": true, "net_moment_μB_per_formula_unit": 5.0, "magnetisation_T": 0.28, "site_moments_μB": {"Co1": 0.12, "Co2": 2.21, "O2": 0.04}, "spin_polarisation_at_fermi_level_percent": 100, "whole_band_gap_of_the_insulating_spin_eV": 1.21, "list_of_orders": [{"order": "parallel spins", "energy_meV_per_magnetic_atom": 0}, {"order": "spins opposed in none of the Co1–Co1 pairs at 3.83 Å, none of the Co2–Co2 pairs at 3.83 Å, none of the Co1–Co2 pairs at 3.93 Å and all of the Co2–Co2 pairs at 6.87 Å (1.9 to 2.2 μB on Co)", "energy_meV_per_magnetic_atom": 126}, {"order": "spins opposed in half of the Co1–Co1 pairs at 3.83 Å, half of the Co2–Co2 pairs at 3.83 Å, none of the Co1–Co2 pairs at 3.93 Å and 1/4 of the Co2–Co2 pairs at 6.87 Å (1.8 to 2.2 μB on Co)", "energy_meV_per_magnetic_atom": 162}, {"order": "spins opposed in all of the Co1–Co1 pairs at 3.83 Å, all of the Co2–Co2 pairs at 3.83 Å, all of the Co1–Co2 pairs at 3.93 Å and half of the Co2–Co2 pairs at 6.87 Å (2.1 to 2.9 μB on Co)", "energy_meV_per_magnetic_atom": 439}]}, "ground_state": {"method": "r²SCAN+U", "program": "dft", "energy_above_hull_meV_per_atom": 24}, "notes_on_the_results": {"notes": ["By their coarse meshes of k-points, the list's energies can be several meV off.", "The crystal's relaxation began in space group I4/mmm with 17 atoms in the primitive cell, and didn't keep that symmetry.", "Another structure of this formula, one from the Materials Project in space group P2_1/c, lies 14 meV per atom below the crystal.", "The pairs that O bridges at over 140° are Co–O–Co at 3.83 Å (178°).", "This is the lowest state found from 18 collinear starts. The list's distances and energies, per magnetic atom, are from rougher runs with fewer k-points, on the structure relaxed from parallel spins. With the two compared states relaxed and with the full k-points, the best other state lies 38 meV per magnetic atom higher. The list leaves out further states, from +194 up. The atoms that count as magnetic here are 2/3 of the Co.", "The electrons with a U may settle in several states, and this is the lowest that a search found in this cell. The orbitals with a U have less symmetry than the starting structure, and the atoms were free to follow. A run that starts from free atoms' orbitals, with high parallel spins, ends instead in another metallic state. That lies 7 meV per atom above the lowest state that a search of the orbitals finds, with both on a starting guess that a learned potential had relaxed and DFT hadn't.", "It is a half-metal, with its gap in the minority spin.", "The crystal comes out as a metal with its U, which suits insulators: a U favours moments, and an order of charges or orbitals that would open a gap can be missed."]}}